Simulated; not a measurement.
{"material": "amorphous SiO₂/largely crystalline HfO₂ with an oxide layer of 50% Mg and 50% Tm, at 3.6×10¹⁴ cations/cm²", "family": "thinner and thicker dipole layers between amorphous silica and largely crystalline hafnia", "design": {"dopant": "Mg", "codopant": "Tm", "share": 50, "cations": 4}, "added_cations_1e14_per_cm2": {"Mg": 1.81, "Tm": 1.81}, "method": "Learned potentials made this structure. NEP89 quenched the two films, and PET-MAD relaxed them, and then, with every mass set to 25 u, melted the middle of the stack at 5000 K, held it at 3200 K for 4.5 ps, cooled it to 1400 K in 9 ps and then to 100 K, and relaxed it. r²SCAN in our DFT code at 500 eV (PAW, Γ point, dipole correction) then relaxed it for up to 12 steps, towards 0.12 eV/Å. Atoms tagged 0 stayed where the potentials put them, and those tagged 2 moved as one body. The undoped stacks' and crystalline oxides' values were calculated beforehand in our DFT code, with the same PAW files. A threshold shift is the vacuum step of a blank, which is the same stack with a layer of HfO₂, less this stack's. The learned potential is poor for open 4f shells, so it melted Lu in place of Tm, and only the DFT relaxation tells the two apart. There Tm is trivalent, with its 4f electrons held in the core, so their levels are left out of the gap. The blank's layer has as many cations as this one. What HSE06 adds to the blank is taken from a blank with eight. No cell was tested for whether bonds still join the silica to the hafnia.", "check_against_measurements": "At this dose the method failed its check. With La, Al and Y, mean shifts from the blank were 0.165 V off, where predicting no shift gives 0.166, though the three came out in the measured order. From the stack with no layer, which wasn't the check's zero, they were 0.05 V off. The measured values were interpolated or scaled from other doses, and the other elements and quantities are unchecked at this one. Measured with Mg alone, in other stacks: −0.2 V (Ritzenthaler et al., ICICDT 2015) and −0.5 V (Sato et al., VLSI Symposium 2008), both at unknown doses. No measured shift was compared for Tm.", "limits": "There is no silicon channel, gate metal or fixed charge, and the layer was put at the interface by hand. The potentials have no explicit long-range electrostatics. PET-MAD's energies favour large dipoles more than r²SCAN's do, so it probably exaggerates differences between layers. The slab's free faces can set its gap. The melt's height is fixed by an assumed volume for each oxide, which the added thickness mostly repeats.", "note": "This is one small glass. Its step scatters from glass to glass by 0.6 to 1.2 V, depending on the layer, so only the mean of many is a prediction. A state's shares are as our DFT code divides it among the atoms, and another division would give other shares.", "caution": "Some of these results are doubtful; see the notes after them.", "zero_of_the_shifts": "The blank only adds HfO₂ to HfO₂, which should shift nothing, yet its vacuum step lies 0.21 ± 0.05 V from that of the stack with no layer, for an unknown cause. So the zero of these shifts is unsure by about that much, and those from the blank were mostly more negative than the measured ones.", "threshold_shift_of_all_cells_V": {"mean": -0.26, "standard_error": 0.084, "cells": 127, "mean_from_the_stack_with_no_layer": -0.047}, "r2SCAN": {"vacuum_step_hafnia_less_silica_eV": -2.331, "slab_gap_eV": 3.569, "highest_filled_state_shares": {"Si": 0.03, "O": 0.95, "Hf": 0.0, "Mg": 0.01, "Tm": 0.0}, "lowest_empty_state_shares": {"Si": 0.0, "O": 0.39, "Hf": 0.6, "Mg": 0.0, "Tm": 0.0}, "threshold_shift_V": 0.524, "largest_force_left_eV_per_angstrom": 0.064, "dopants": {"Mg": {"effective_coordination_number": 3.43, "oxygen_bond_angstrom": 1.99, "share_of_its_oxygens_on_Si": 0.83, "share_of_its_oxygens_on_Hf": 0.5}, "Tm": {"effective_coordination_number": 5.46, "oxygen_bond_angstrom": 2.198, "share_of_its_oxygens_on_Si": 0.3, "share_of_its_oxygens_on_Hf": 0.8}}, "Si_O_Si_bridges": 41, "oxygens_on_one_Si": 14, "O_O_bonds": 0}, "structure_from_the_learned_potentials": {"cell_angstrom": [10.5, 10.5, 27.0], "elements": "Si O O Si O O Si O O O O O O O O O O O Si Si O Si O O O O Si Si O O Si O O Si Si O Si O Si Si O O O O Si Si O O O O O O O Si Si O O O Si Si Si O O Si O O O Si O O O Si O Hf Hf O Hf O O O Hf O O Hf O O O O O O Hf Hf Hf O O O O Hf O Hf Hf O O Hf Hf O O Hf O Hf Hf O Hf O Hf O Hf O O O O O Hf O O Hf O O O Hf O O O O O O O O O O O Hf O Hf Mg O O Mg O Tm O O Tm", "tags": "110110010111001001101111011001000100010100000111100100100011011010001010111222122112212221121211222211121221122221121111221122121121211221221112111111111", "positions_angstrom": [[4.749, 3.023, 12.473], [3.669, 6.782, 9.47], [6.627, 9.704, 5.16], [0.286, 0.466, 11.061], [6.069, 7.979, 9.572], [6.718, 4.893, 7.353], [4.509, 2.993, 8.067], [5.922, 2.848, 8.91], [7.6, 8.615, 7.451], [0.685, 4.179, 12.966], [1.857, 5.652, 11.216], [7.058, 10.429, 9.56], [5.556, 5.339, 5.016], [1.045, 4.351, 5.677], [4.022, 10.087, 9.734], [8.348, 3.036, 8.017], [1.243, 9.675, 5.29], [7.468, 4.802, 9.882], [0.396, 5.962, 10.538], [0.204, 8.68, 6.067], [5.819, 3.599, 11.379], [8.333, 0.088, 13.079], [3.373, 3.868, 12.628], [0.527, 7.129, 9.467], [4.457, 6.346, 7.136], [9.68, 0.271, 12.24], [4.823, 7.414, 10.456], [7.862, 9.688, 6.236], [9.864, 2.401, 5.98], [10.36, 4.54, 9.898], [4.021, 10.445, 8.176], [7.293, 3.114, 5.568], [2.915, 6.08, 5.043], [0.616, 3.117, 9.623], [3.371, 5.82, 8.199], [4.822, 3.277, 6.487], [7.117, 3.914, 8.597], [0.376, 9.698, 10.095], [1.555, 5.878, 5.933], [6.622, 5.012, 11.248], [3.652, 4.265, 8.616], [3.831, 10.454, 5.056], [1.917, 5.953, 7.514], [3.85, 1.557, 8.266], [6.113, 4.17, 6.015], [1.951, 4.181, 11.919], [8.743, 8.356, 9.594], [7.597, 5.132, 12.534], [4.587, 1.544, 11.8], [1.891, 1.73, 5.909], [5.171, 9.845, 7.194], [1.885, 3.144, 10.654], [8.015, 0.734, 6.725], [0.844, 2.901, 6.413], [7.542, 7.958, 14.359], [9.223, 9.119, 5.558], [2.683, 10.059, 7.341], [0.941, 3.118, 8.027], [10.292, 8.534, 9.17], [7.294, 8.933, 9.066], [2.395, 0.167, 5.854], [9.885, 6.39, 11.712], [3.717, 10.396, 13.856], [8.362, 2.306, 6.546], [1.739, 0.487, 11.751], [4.749, 7.971, 5.137], [0.517, 7.113, 5.675], [4.431, 6.442, 5.522], [7.683, 8.603, 15.888], [0.293, 8.938, 7.674], [10.353, 1.773, 10.15], [5.069, 9.499, 5.595], [7.118, 1.002, 12.554], [6.162, 1.785, 17.787], [9.514, 5.288, 13.272], [3.739, 8.981, 20.164], [4.857, 7.233, 20.453], [6.222, 0.23, 21.926], [7.912, 9.012, 13.204], [3.738, 5.486, 20.165], [4.854, 0.232, 20.451], [8.825, 6.839, 14.522], [5.546, 3.215, 13.882], [7.52, 8.975, 21.554], [3.739, 1.984, 20.163], [10.345, 7.249, 18.3], [8.99, 5.479, 20.165], [6.266, 1.976, 19.967], [8.664, 0.226, 21.976], [7.796, 5.211, 16.639], [6.382, 8.956, 17.805], [2.272, 8.98, 21.558], [9.252, 3.694, 16.392], [3.415, 3.734, 21.977], [5.119, 5.509, 16.2], [5.039, 7.237, 18.285], [8.664, 3.724, 21.975], [4.854, 3.734, 20.451], [8.669, 7.228, 21.982], [7.517, 1.975, 21.552], [1.173, 5.391, 17.907], [2.297, 7.031, 17.779], [5.097, 0.137, 18.378], [2.269, 1.982, 21.553], [3.557, 10.263, 11.795], [0.973, 3.732, 21.927], [8.991, 8.975, 20.164], [9.14, 0.326, 16.557], [7.847, 2.334, 16.804], [10.108, 7.227, 20.456], [10.104, 3.727, 20.452], [1.02, 8.971, 19.974], [7.52, 5.476, 21.554], [8.433, 0.609, 14.658], [3.804, 10.453, 15.779], [3.421, 7.234, 21.984], [1.24, 8.963, 17.672], [7.618, 0.063, 17.81], [5.364, 1.327, 15.982], [2.238, 3.76, 17.583], [6.268, 8.974, 19.97], [6.227, 7.228, 21.927], [1.254, 2.041, 17.868], [2.41, 0.564, 17.259], [6.223, 3.73, 21.925], [2.269, 5.482, 21.557], [10.462, 0.242, 18.281], [1.016, 1.976, 19.969], [10.428, 5.499, 16.279], [9.064, 7.14, 16.704], [6.267, 5.477, 19.969], [4.192, 8.361, 11.601], [1.017, 5.476, 19.971], [5.476, 3.663, 18.29], [8.61, 3.902, 14.518], [3.415, 0.233, 21.976], [8.989, 1.975, 20.161], [10.155, 8.994, 16.414], [0.978, 7.227, 21.932], [0.974, 0.232, 21.926], [7.574, 7.273, 18.061], [6.219, 5.544, 17.867], [5.086, 8.985, 16.257], [10.105, 0.226, 20.452], [6.627, 1.671, 14.442], [10.44, 1.98, 16.297], [6.231, 7.078, 14.207], [6.346, 1.27, 10.699], [2.463, 8.852, 16.066], [6.547, 5.023, 14.616], [5.511, 6.148, 11.254], [10.21, 3.758, 18.325], [3.897, 7.248, 16.415]]}, "structure_after_r2SCAN": {"cell_angstrom": [10.5, 10.5, 27.0], "elements": "Si O O Si O O Si O O O O O O O O O O O Si Si O Si O O O O Si Si O O Si O O Si Si O Si O Si Si O O O O Si Si O O O O O O O Si Si O O O Si Si Si O O Si O O O Si O O O Si O Hf Hf O Hf O O O Hf O O Hf O O O O O O Hf Hf Hf O O O O Hf O Hf Hf O O Hf Hf O O Hf O Hf Hf O Hf O Hf O Hf O O O O O Hf O O Hf O O O Hf O O O O O O O O O O O Hf O Hf Mg O O Mg O Tm O O Tm", "tags": "110110010111001001101111011001000100010100000111100100100011011010001010111222122112212221121211222211121221122221121111221122121121211221221112111111111", "positions_angstrom": [[4.827, 2.839, 12.452], [3.697, 6.758, 9.479], [6.627, 9.704, 5.16], [0.324, 0.335, 11.047], [6.137, 7.894, 9.601], [6.718, 4.893, 7.353], [4.509, 2.993, 8.067], [5.917, 2.86, 8.908], [7.6, 8.615, 7.451], [0.843, 3.947, 12.904], [1.973, 5.525, 11.194], [7.122, 10.354, 9.53], [5.556, 5.339, 5.016], [1.045, 4.351, 5.677], [4.048, 10.05, 9.727], [8.348, 3.036, 8.017], [1.243, 9.675, 5.29], [7.504, 4.782, 9.875], [0.488, 5.866, 10.575], [0.204, 8.68, 6.067], [5.897, 3.471, 11.396], [8.333, -0.297, 12.972], [3.494, 3.743, 12.607], [0.554, 7.024, 9.486], [4.457, 6.346, 7.136], [9.652, 0.014, 12.129], [4.881, 7.324, 10.459], [7.862, 9.688, 6.236], [9.864, 2.401, 5.98], [10.416, 4.422, 10.004], [4.021, 10.445, 8.176], [7.293, 3.114, 5.568], [2.915, 6.08, 5.043], [0.674, 3.018, 9.624], [3.371, 5.82, 8.199], [4.822, 3.277, 6.487], [7.117, 3.914, 8.597], [0.513, 9.577, 10.084], [1.555, 5.878, 5.933], [6.661, 4.907, 11.24], [3.652, 4.265, 8.616], [3.831, 10.454, 5.056], [1.917, 5.953, 7.514], [3.85, 1.557, 8.266], [6.113, 4.17, 6.015], [2.087, 4.034, 11.849], [8.802, 8.289, 9.584], [7.698, 4.957, 12.476], [4.618, 1.39, 11.761], [1.891, 1.73, 5.909], [5.171, 9.845, 7.194], [2.009, 3.024, 10.572], [8.015, 0.734, 6.725], [0.844, 2.901, 6.413], [7.628, 7.581, 14.302], [9.223, 9.119, 5.558], [2.683, 10.059, 7.341], [0.941, 3.118, 8.027], [10.35, 8.448, 9.161], [7.345, 8.858, 9.062], [2.395, 0.167, 5.854], [10.047, 6.274, 11.817], [3.754, 10.148, 13.804], [8.362, 2.306, 6.546], [1.738, 0.4, 11.812], [4.749, 7.971, 5.137], [0.517, 7.113, 5.675], [4.431, 6.442, 5.522], [7.859, 8.259, 15.813], [0.293, 8.938, 7.674], [10.418, 1.671, 10.165], [5.069, 9.499, 5.595], [7.074, 0.586, 12.503], [6.276, 1.246, 17.646], [9.64, 4.958, 13.191], [3.869, 8.382, 19.995], [4.986, 6.633, 20.284], [6.352, -0.37, 21.756], [7.971, 8.601, 13.106], [3.868, 4.887, 19.996], [4.984, -0.368, 20.281], [8.867, 6.42, 14.468], [5.638, 2.867, 13.856], [7.65, 8.376, 21.385], [3.869, 1.384, 19.994], [10.481, 6.634, 18.156], [9.12, 4.879, 19.996], [6.396, 1.376, 19.798], [8.794, -0.374, 21.807], [7.933, 4.658, 16.526], [6.474, 8.428, 17.649], [2.401, 8.38, 21.389], [9.365, 3.105, 16.181], [3.545, 3.134, 21.808], [5.25, 4.926, 16.055], [5.146, 6.681, 18.092], [8.794, 3.125, 21.806], [4.984, 3.135, 20.282], [8.799, 6.628, 21.813], [7.646, 1.375, 21.382], [1.3, 4.798, 17.712], [2.423, 6.421, 17.492], [5.191, -0.436, 18.212], [2.399, 1.382, 21.384], [3.549, 10.134, 11.76], [1.103, 3.133, 21.758], [9.121, 8.376, 19.995], [9.203, -0.324, 16.4], [7.888, 1.859, 16.62], [10.238, 6.628, 20.287], [10.234, 3.127, 20.282], [1.15, 8.371, 19.805], [7.649, 4.877, 21.385], [8.466, 0.175, 14.553], [3.889, 9.961, 15.704], [3.55, 6.635, 21.815], [1.401, 8.392, 17.481], [7.711, -0.437, 17.705], [5.419, 0.843, 15.88], [2.316, 3.138, 17.386], [6.397, 8.374, 19.801], [6.357, 6.628, 21.758], [1.297, 1.45, 17.699], [2.471, -0.065, 17.191], [6.353, 3.131, 21.756], [2.398, 4.883, 21.388], [10.532, -0.356, 18.124], [1.146, 1.376, 19.8], [10.528, 4.94, 16.097], [9.186, 6.58, 16.6], [6.397, 4.878, 19.8], [4.246, 8.26, 11.609], [1.147, 4.876, 19.802], [5.568, 3.105, 18.157], [8.739, 3.46, 14.324], [3.545, -0.366, 21.806], [9.118, 1.375, 19.992], [10.316, 8.397, 16.256], [1.107, 6.627, 21.763], [1.103, -0.368, 21.757], [7.672, 6.737, 17.888], [6.32, 4.979, 17.712], [5.205, 8.488, 16.085], [10.235, -0.373, 20.283], [6.626, 1.24, 14.361], [10.501, 1.36, 16.126], [6.299, 6.708, 14.268], [6.34, 1.081, 10.686], [2.597, 8.316, 15.867], [6.753, 4.61, 14.527], [5.544, 6.034, 11.258], [10.314, 3.164, 18.141], [4.065, 6.705, 16.118]]}, "notes_on_the_results": {"known_limit": "Where our DFT code holds a lanthanide's 4f shell in the core, it uses pslibrary's PAW files with an added f projector. That projector was set by agreement with VASP, so a repeat in VASP isn't wholly independent. "}, "run_times": ["melt and quench of 2 cells with the learned potential PET-MAD, 64 runs (153 atoms): 1,889 to 3,567 s each on 4 vCPUs (AMD EPYC, Intel Xeon).", "r²SCAN relaxation in our DFT code, 128 runs (153 atoms): 100 to 646 s each on 16 vCPUs (AMD EPYC, Intel Xeon).", "HSE06 single point in our DFT code, 4 runs (153 atoms): 414 to 759 s each on 16 vCPUs (AMD EPYC)."]}